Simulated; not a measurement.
{"formula": "Tl3InF4", "space_group": "Pmn2_1", "property": "electric field gradients and quadrupole couplings", "method": {"name": "r²SCAN+rVV10", "program": "dft", "known_error": "In our tests on 74 crystals, 83 quadrupole couplings of various elements lay typically 10% from the measured ones, and within 25% four times in five, though small ones can be far off."}, "notes": ["The gradients are for atoms at rest. Vzz is the tensor's principal value of largest size. A coupling is the size of eQVzz/h, for the isotope's tabulated quadrupole moment Q (Stone, IAEA, INDC(NDS)-0833, 2021). A site's number counts its element's sites in the structure's order.", "Spin–orbit coupling is left out, which can move the gradients at and beside Tl and In. In our tests it moved some heavy elements' by next to nothing, and Bi's in Bi₂Se₃ by over half.", "We haven't compared a gradient at Tl1 and Tl2 with measurement, so the known error doesn't cover it.", "The remaining notes are on the crystal's structure and ground state.", "Without spin–orbit coupling, the gap in r²SCAN+rVV10 of a halide of Tl or Pb is typically about 10% too narrow.", "With spin–orbit coupling a gap in r²SCAN+rVV10 is usually too narrow, so it needn't be nearer the real one than the gap without."], "structure": {"cell": {"a": 9.628, "b": 5.995, "c": 5.571}, "sites": [["Tl", "2a", 0, 0.2178, 0], ["Tl", "4b", 0.2496, 0.7569, 0.0257], ["In", "2a", 0, 0.7612, 0.503], ["F", "2a", 0, 0.4089, 0.3987], ["F", "2a", 0, 0.625, 0.8733], ["F", "4b", 0.2405, 0.6537, 0.5767]], "relaxed_in": "r²SCAN+rVV10", "starting_structure": "a calculated one from the Alexandria database"}, "values": {"sites": {"Tl1": {"Vzz_1e21_V_per_m2": -9.73, "asymmetry": 0.18}, "Tl2": {"Vzz_1e21_V_per_m2": -11.0, "asymmetry": 0.33}, "In": {"Vzz_1e21_V_per_m2": -16.7, "asymmetry": 0.06, "Vzz_axis": "at 41° to its shortest bond (to F)", "isotope": "115In", "quadrupole_coupling_size_MHz": 311, "highest_NQR_line_MHz": 51.9}, "F1": {"Vzz_1e21_V_per_m2": 4.38, "asymmetry": 0.03}, "F2": {"Vzz_1e21_V_per_m2": 4.23, "asymmetry": 0.07}, "F3": {"Vzz_1e21_V_per_m2": -1.68, "asymmetry": 0.36}}}, "ground_state": {"method": "r²SCAN+rVV10", "program": "dft", "energy_above_hull_meV_per_atom": 37, "magnetic_order": "none"}, "notes_on_the_results": {"notes": ["Among the atoms of In, Vzz lies along 2 different directions.", "By Löwdin's projections, In's p orbital along the axis of Vzz holds 0.47 electrons, and the two across it 0.28 each on average. These counts move charge from anions to cations, so they compare only between sites with like neighbours, and to about 0.03 electron. In our tests an imbalance of under 0.2 electron followed the gradient poorly."]}, "run_times": {"this_property": ["r²SCAN+rVV10 single point with electric field gradients (16 atoms, 120 k-points): 32 s on 4 vCPUs (Intel Xeon).", "r²SCAN+rVV10 single point (16 atoms, 120 k-points): 45 s on 4 vCPUs (Intel Xeon).", "Together these used 5.1 vCPU-minutes."]}}